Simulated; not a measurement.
{"formula": "CaBiF5", "space_group": "P2_1/c", "property": "orbital make-up of the electronic states", "method": {"name": "r²SCAN, with Löwdin's projections of the states", "program": "our DFT code", "known_error": "In our tests on 61 crystals, our DFT code and VASP agreed within 0.05 eV on a centre and 1 point on a share nine times in ten, but another choice of orbitals often changes a share by 10 to 60% of itself, and typically moves a centre by 0.1 eV, or by 0.3 for an early metal's d and 0.7 for a metal's p."}, "notes": ["Our DFT code projects the states on free atoms' orbitals, made orthogonal by Löwdin's method, and our own script averages over energy, so counts and shares are approximate.", "A shell's centre is the mean energy of the middle 80% of its filled states, over all its element's atoms, and its marks are the means around their 10% and 90% points. Its count includes its share of the bonds, so a formally empty shell has one too.", "What a shell has below the lowest energy that is counted, as in the 2s bands of N, O and F, is left out, so its count can be short.", "Energies are from the valence-band top, and states are counted down to −12 eV, or −17 for Bi 6s. A shell may have gaps between its marks, so its centre is a mean and needn't be a level. Weight in a distant band can pull a mark far out, and the centre too.", "The shares of the highest filled and the lowest empty state are means over any states that are degenerate with them. Those within 0.3 eV can differ, since a flatter band nearby can outweigh that state.", "The rest of the states lies in shells that aren't named, such as most elements' outer s, or in no orbital, as between the atoms. Most metals' empty p shells aren't projected on, so their neighbours' counts and shares take in part of that weight.", "The empty d shell of Ca is projected on for the shares, and not for the counts.", "The d shell of Ca is wide enough to take in part of the neighbours' states, so its weight in the filled states can be too high.", "These states are calculated without spin–orbit coupling, which would split Bi 6p.", "The remaining notes are on the crystal's structure and ground state.", "Without spin–orbit coupling, the gap in r²SCAN of a compound of Pb, Bi or Po can be far wider than the real one, as it is in PbTe and Bi₂Te₃.", "With spin–orbit coupling a gap in r²SCAN is usually too narrow, so it needn't be nearer the real one than the gap without."], "caution": "The crystal's structure or ground state is in some doubt; see the notes after the results.", "values": {"filled_shells": {"Bi 6s": {"electrons_per_atom": 1.8, "centre_eV": -6.87, "lower_mark_eV": -8.7, "upper_mark_eV": -0.3}, "Bi 6p": {"electrons_per_atom": 1.0, "centre_eV": -3.56, "lower_mark_eV": -4.1, "upper_mark_eV": -1.8}, "F 2p": {"electrons_per_atom": 5.7, "centre_eV": -2.23, "lower_mark_eV": -3.8, "upper_mark_eV": -1.1}}, "shares_within_0.3_eV_of_the_valence_band_top_percent": {"F 2p": 73, "Bi 6s": 23, "Bi 6p": 3, "Ca 3d": 1, "the rest": 1}, "shares_within_0.3_eV_of_the_conduction_band_bottom_percent": {"Bi 6p": 70, "F 2p": 13, "Ca 3d": 2, "Bi 6s": 1, "the rest": 14}, "shares_of_the_highest_filled_state_percent": {"F 2p": 73, "Bi 6s": 23, "Bi 6p": 3, "the rest": 1}, "shares_of_the_lowest_empty_state_percent": {"Bi 6p": 69, "F 2p": 12, "Ca 3d": 2, "Bi 6s": 1, "the rest": 16}}, "structure": {"cell": {"a": 6.09, "b": 11.113, "c": 7.563, "beta": 126}, "sites": [["Ca", "4e", 0.0181, 0.0191, 0.2565], ["Bi", "4e", 0.4527, 0.2467, 0.694], ["F", "4e", 0.187, 0.084, 0.6106], ["F", "4e", 0.1805, 0.088, 1.0652], ["F", "4e", 0.3606, 0.6344, 0.4336], ["F", "4e", 0.1728, 0.2275, 0.3415], ["F", "4e", 0.3566, 0.6174, 0.9089]], "relaxed_in": "r²SCAN", "starting_structure": "a calculated one from the Materials Project"}, "ground_state": {"method": "r²SCAN", "program": "our DFT code", "energy_above_hull_meV_per_atom": 38, "magnetic_order": "none"}, "notes_on_the_results": {"notes": ["The remaining notes are on the crystal's structure and ground state.", "The crystal's relaxation moved far from the starting structure."]}, "run_times": {"this_property": ["Our DFT code, r²SCAN single point with density of states, 2 runs (28 atoms, 60 k-points, 450-point k-mesh for the density of states): 69 to 81 s each on 16 vCPUs (Intel Xeon).", "Of these, the runs added for the analysis of the shells (methods run: r²SCAN) used 18 vCPU-minutes.", "Of these, the runs added for the analysis of the band edges (methods run: r²SCAN) used 22 vCPU-minutes.", "A calculation may also rest on runs that weren't added for it."]}}